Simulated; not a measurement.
{"material": "amorphous Dy₀.₇Hf₀.₃O₁.₆₅ on GaN", "family": "amorphous insulators on GaN and silicon carbide", "design": {"channel": "GaN", "host": "Dy", "guest": "Hf", "share": 0.3, "nitrogen": 0}, "what": "one periodic stack of amorphous Dy₀.₇Hf₀.₃O₁.₆₅ and GaN(0001), with two interfaces", "formula": "Dy28Ga120Hf12H18N120O75", "method": "Quenched from the melt with the learned potential PET-MAD, and partly relaxed in r²SCAN (our DFT code) with the channel's inner planes held. The barriers use this stack's line-up, HSE06 edges for the channel, and dielectric-dependent PBE0 edges for the vibrating glass. The channel is two mirrored halves, whose backs are capped with hydrogen and face each other across a gap.", "check_against_measurements": {"summary": "Barriers for holes were compared with 18 photoemission values from three groups, mostly of simple oxides on GaN. A change of insulator within one group's values was 0.63 eV off, against 1.03 eV for predicting no change, but among the metal oxides alone it was hardly better than predicting no change. Barriers for electrons failed the same check (1.6 eV off, no better than no change), and oxynitrides, the interface's own dipole and the other properties are unchecked.", "properties": {"barrier for holes": {"bar": "missed, with an error in a change of 0.63 eV, where 0.5 was allowed and predicting no change gives 1.03", "least_change_taken_as_resolved": "0.65 eV"}}, "failed": {"barrier for electrons": "an error in a change of 1.63 eV, against a bar of 0.50 and 1.60 for predicting no change"}}, "known_limit": "Against 12 measured cases on GaN and SiC, ten of this method's conduction edges were within about 0.8 eV, as often high as low. MgO's was about 3 eV too low, and that of an oxide of Al and Ti 1.5 eV too high. So a change in the barrier for electrons between insulators was no better than predicting none. Where our DFT code holds a lanthanide's 4f shell in the core, it uses pslibrary's PAW files with an added f projector. That projector was set by agreement with VASP, so a repeat in VASP isn't wholly independent.", "caveats": ["The learned potential treated Dy as Y. DFT has Dy with its 4f shell in the core, so the edges leave out any 4f levels.", "By our own rule, a cell is partly crystallised if its cations' strongest Bragg peak is over half a perfect crystal's. Glassy ones have 0.15 to 0.4 of it, and some lie between.", "The hybrid's gaps of these glasses can miss those of real films by about 2 eV either way. Silica's is 9.9 eV against a measured 8.9 (Afanas'ev and Stesmans, 2000), and MgO's barriers on GaN are 2.3 eV for holes and 0.1 for electrons, against a measured 1.2 and 2.8 (Supardan and colleagues, 2019)."], "quench_ps": 13.8, "partly_crystallised": false, "strongest_bragg_peak_of_the_cations": 0.246, "barriers_ev": {"electrons": 1.399, "holes": 1.317}, "r2scan_gap_at_one_k_point_ev": 2.357, "largest_force_left_ev_angstrom": 0.098, "structure_from_learned_potential": {"lattice_angstrom": [[9.567, 5.524, 0.0], [-9.567, 5.524, 0.0], [0.0, 0.0, 45.509]], "sites_fractional": [["Ga", 0.9977, 0.4979, 0.6173], ["Ga", 0.1671, 0.8348, 0.6177], ["Ga", 0.9978, 0.0, 0.6193], ["Ga", 0.1632, 0.3298, 0.618], ["Ga", 0.3286, 0.6649, 0.6184], ["Ga", 0.3285, 0.1618, 0.6168], ["Ga", 0.499, 0.4979, 0.6079], ["Ga", 0.6669, 0.8243, 0.6156], ["Ga", 0.4983, 0.9992, 0.6168], ["Ga", 0.6617, 0.3439, 0.6149], ["Ga", 0.8387, 0.6644, 0.6161], ["Ga", 0.8285, 0.1657, 0.6168], ["N", 0.1646, 0.6666, 0.6034], ["N", 0.332, 0.9989, 0.6022], ["N", 0.1621, 0.1639, 0.6034], ["N", 0.3303, 0.4987, 0.603], ["N", 0.4993, 0.8293, 0.6031], ["N", 0.4897, 0.3273, 0.6004], ["N", 0.6702, 0.6604, 0.6005], ["N", 0.8312, 0.9976, 0.6036], ["N", 0.6631, 0.1713, 0.6032], ["N", 0.8364, 0.5006, 0.601], ["N", 0.0008, 0.8371, 0.603], ["N", 0.9991, 0.3311, 0.6028], ["Ga", 0.1662, 0.667, 0.5602], ["Ga", 0.333, 0.9995, 0.5597], ["Ga", 0.1656, 0.166, 0.5602], ["Ga", 0.3305, 0.4999, 0.559], ["Ga", 0.4996, 0.8327, 0.5601], ["Ga", 0.4987, 0.3305, 0.5578], ["Ga", 0.6692, 0.6676, 0.5579], ["Ga", 0.8343, 0.0004, 0.5601], ["Ga", 0.6662, 0.1669, 0.5599], ["Ga", 0.8346, 0.5005, 0.559], ["Ga", 0.0009, 0.8348, 0.5601], ["Ga", 0.9997, 0.3333, 0.56], ["N", 0.0, 0.5, 0.5454], ["N", 0.1667, 0.8333, 0.5454], ["N", 0.0, 0.0, 0.5454], ["N", 0.1667, 0.3333, 0.5454], ["N", 0.3333, 0.6667, 0.5454], ["N", 0.3333, 0.1667, 0.5454], ["N", 0.5, 0.5, 0.5454], ["N", 0.6667, 0.8333, 0.5454], ["N", 0.5, 0.0, 0.5454], ["N", 0.6667, 0.3333, 0.5454], ["N", 0.8333, 0.6667, 0.5454], ["N", 0.8333, 0.1667, 0.5454], ["Ga", 0.0, 0.5, 0.5024], ["Ga", 0.1667, 0.8333, 0.5024], ["Ga", 0.0, 0.0, 0.5024], ["Ga", 0.1667, 0.3333, 0.5024], ["Ga", 0.3333, 0.6667, 0.5024], ["Ga", 0.3333, 0.1667, 0.5024], ["Ga", 0.5, 0.5, 0.5024], ["Ga", 0.6667, 0.8333, 0.5024], ["Ga", 0.5, 0.0, 0.5024], ["Ga", 0.6667, 0.3333, 0.5024], ["Ga", 0.8333, 0.6667, 0.5024], ["Ga", 0.8333, 0.1667, 0.5024], ["N", 0.1667, 0.6667, 0.4883], ["N", 0.3333, 1.0, 0.4883], ["N", 0.1667, 0.1667, 0.4883], ["N", 0.3333, 0.5, 0.4883], ["N", 0.5, 0.8333, 0.4883], ["N", 0.5, 0.3333, 0.4883], ["N", 0.6667, 0.6667, 0.4883], ["N", 0.8333, 1.0, 0.4883], ["N", 0.6667, 0.1667, 0.4883], ["N", 0.8333, 0.5, 0.4883], ["N", 0.0, 0.8333, 0.4883], ["N", 1.0, 0.3333, 0.4883], ["Ga", 0.1667, 0.6667, 0.4453], ["Ga", 0.3333, 1.0, 0.4453], ["Ga", 0.1667, 0.1667, 0.4453], ["Ga", 0.3333, 0.5, 0.4453], ["Ga", 0.5, 0.8333, 0.4453], ["Ga", 0.5, 0.3333, 0.4453], ["Ga", 0.6667, 0.6667, 0.4453], ["Ga", 0.8333, 1.0, 0.4453], ["Ga", 0.6667, 0.1667, 0.4453], ["Ga", 0.8333, 0.5, 0.4453], ["Ga", 0.0, 0.8333, 0.4453], ["Ga", 1.0, 0.3333, 0.4453], ["N", 0.0, 0.5, 0.4313], ["N", 0.1667, 0.8333, 0.4313], ["N", 0.0, 0.0, 0.4313], ["N", 0.1667, 0.3333, 0.4313], ["N", 0.3333, 0.6667, 0.4313], ["N", 0.3333, 0.1667, 0.4313], ["N", 0.5, 0.5, 0.4313], ["N", 0.6667, 0.8333, 0.4313], ["N", 0.5, 0.0, 0.4313], ["N", 0.6667, 0.3333, 0.4313], ["N", 0.8333, 0.6667, 0.4313], ["N", 0.8333, 0.1667, 0.4313], ["Ga", 0.0, 0.5, 0.3883], ["Ga", 0.1667, 0.8333, 0.3883], ["Ga", 0.0, 0.0, 0.3883], ["Ga", 0.1667, 0.3333, 0.3883], ["Ga", 0.3333, 0.6667, 0.3883], ["Ga", 0.3333, 0.1667, 0.3883], ["Ga", 0.5, 0.5, 0.3883], ["Ga", 0.6667, 0.8333, 0.3883], ["Ga", 0.5, 0.0, 0.3883], ["Ga", 0.6667, 0.3333, 0.3883], ["Ga", 0.8333, 0.6667, 0.3883], ["Ga", 0.8333, 0.1667, 0.3883], ["N", 0.1667, 0.6667, 0.3742], ["N", 0.3333, 1.0, 0.3742], ["N", 0.1667, 0.1667, 0.3742], ["N", 0.3333, 0.5, 0.3742], ["N", 0.5, 0.8333, 0.3742], ["N", 0.5, 0.3333, 0.3742], ["N", 0.6667, 0.6667, 0.3742], ["N", 0.8333, 1.0, 0.3742], ["N", 0.6667, 0.1667, 0.3742], ["N", 0.8333, 0.5, 0.3742], ["N", 0.0, 0.8333, 0.3742], ["N", 1.0, 0.3333, 0.3742], ["H", 0.3333, 1.0, 0.3518], ["H", 0.1667, 0.1667, 0.3518], ["H", 0.3333, 0.5, 0.3518], ["H", 0.5, 0.8333, 0.3518], ["H", 0.6667, 0.6667, 0.3518], ["H", 0.6667, 0.1667, 0.3518], ["H", 0.8333, 0.5, 0.3518], ["H", 0.0, 0.8333, 0.3518], ["H", 1.0, 0.3333, 0.3518], ["Ga", 0.0, 0.4967, 0.9984], ["Ga", 0.1713, 0.8301, 0.0017], ["Ga", 0.9968, 0.0038, 0.9994], ["Ga", 0.1751, 0.3335, 0.0001], ["Ga", 0.3337, 0.6631, 0.0022], ["Ga", 0.3293, 0.1562, 0.0018], ["Ga", 0.5022, 0.4977, 0.0014], ["Ga", 0.6663, 0.8298, 0.9998], ["Ga", 0.5029, 0.9986, 0.0008], ["Ga", 0.6673, 0.3348, 0.9988], ["Ga", 0.8329, 0.6638, 0.9985], ["Ga", 0.8361, 0.1635, 0.9985], ["N", 0.1645, 0.6614, 0.0145], ["N", 0.3353, 0.9941, 0.0155], ["N", 0.1655, 0.1627, 0.0147], ["N", 0.3368, 0.4992, 0.0155], ["N", 0.5007, 0.8317, 0.0144], ["N", 0.4982, 0.327, 0.014], ["N", 0.6701, 0.6653, 0.0142], ["N", 0.8301, 0.9976, 0.0143], ["N", 0.6708, 0.1683, 0.013], ["N", 0.8353, 0.4992, 0.0134], ["N", 0.0025, 0.8345, 0.0121], ["N", 0.0029, 0.3315, 0.0125], ["Ga", 0.1659, 0.6654, 0.0574], ["Ga", 0.3338, 0.9992, 0.0579], ["Ga", 0.1661, 0.166, 0.0572], ["Ga", 0.3336, 0.4994, 0.0577], ["Ga", 0.5006, 0.8334, 0.0572], ["Ga", 0.5002, 0.3323, 0.057], ["Ga", 0.6675, 0.6667, 0.057], ["Ga", 0.8328, 0.9999, 0.0569], ["Ga", 0.6679, 0.1674, 0.0564], ["Ga", 0.8338, 0.5, 0.0565], ["Ga", 0.9999, 0.8337, 0.0562], ["Ga", 0.0002, 0.3331, 0.0562], ["N", 0.0, 0.5, 0.0711], ["N", 0.1667, 0.8333, 0.0711], ["N", 0.0, 0.0, 0.0711], ["N", 0.1667, 0.3333, 0.0711], ["N", 0.3333, 0.6667, 0.0711], ["N", 0.3333, 0.1667, 0.0711], ["N", 0.5, 0.5, 0.0711], ["N", 0.6667, 0.8333, 0.0711], ["N", 0.5, 0.0, 0.0711], ["N", 0.6667, 0.3333, 0.0711], ["N", 0.8333, 0.6667, 0.0711], ["N", 0.8333, 0.1667, 0.0711], ["Ga", 0.0, 0.5, 0.1141], ["Ga", 0.1667, 0.8333, 0.1141], ["Ga", 0.0, 0.0, 0.1141], ["Ga", 0.1667, 0.3333, 0.1141], ["Ga", 0.3333, 0.6667, 0.1141], ["Ga", 0.3333, 0.1667, 0.1141], ["Ga", 0.5, 0.5, 0.1141], ["Ga", 0.6667, 0.8333, 0.1141], ["Ga", 0.5, 0.0, 0.1141], ["Ga", 0.6667, 0.3333, 0.1141], ["Ga", 0.8333, 0.6667, 0.1141], ["Ga", 0.8333, 0.1667, 0.1141], ["N", 0.1667, 0.6667, 0.1282], ["N", 0.3333, 1.0, 0.1282], ["N", 0.1667, 0.1667, 0.1282], ["N", 0.3333, 0.5, 0.1282], ["N", 0.5, 0.8333, 0.1282], ["N", 0.5, 0.3333, 0.1282], ["N", 0.6667, 0.6667, 0.1282], ["N", 0.8333, 1.0, 0.1282], ["N", 0.6667, 0.1667, 0.1282], ["N", 0.8333, 0.5, 0.1282], ["N", 0.0, 0.8333, 0.1282], ["N", 1.0, 0.3333, 0.1282], ["Ga", 0.1667, 0.6667, 0.1712], ["Ga", 0.3333, 1.0, 0.1712], ["Ga", 0.1667, 0.1667, 0.1712], ["Ga", 0.3333, 0.5, 0.1712], ["Ga", 0.5, 0.8333, 0.1712], ["Ga", 0.5, 0.3333, 0.1712], ["Ga", 0.6667, 0.6667, 0.1712], ["Ga", 0.8333, 1.0, 0.1712], ["Ga", 0.6667, 0.1667, 0.1712], ["Ga", 0.8333, 0.5, 0.1712], ["Ga", 0.0, 0.8333, 0.1712], ["Ga", 1.0, 0.3333, 0.1712], ["N", 0.0, 0.5, 0.1853], ["N", 0.1667, 0.8333, 0.1853], ["N", 0.0, 0.0, 0.1853], ["N", 0.1667, 0.3333, 0.1853], ["N", 0.3333, 0.6667, 0.1853], ["N", 0.3333, 0.1667, 0.1853], ["N", 0.5, 0.5, 0.1853], ["N", 0.6667, 0.8333, 0.1853], ["N", 0.5, 0.0, 0.1853], ["N", 0.6667, 0.3333, 0.1853], ["N", 0.8333, 0.6667, 0.1853], ["N", 0.8333, 0.1667, 0.1853], ["Ga", 0.0, 0.5, 0.2283], ["Ga", 0.1667, 0.8333, 0.2283], ["Ga", 0.0, 0.0, 0.2283], ["Ga", 0.1667, 0.3333, 0.2283], ["Ga", 0.3333, 0.6667, 0.2283], ["Ga", 0.3333, 0.1667, 0.2283], ["Ga", 0.5, 0.5, 0.2283], ["Ga", 0.6667, 0.8333, 0.2283], ["Ga", 0.5, 0.0, 0.2283], ["Ga", 0.6667, 0.3333, 0.2283], ["Ga", 0.8333, 0.6667, 0.2283], ["Ga", 0.8333, 0.1667, 0.2283], ["N", 0.1667, 0.6667, 0.2423], ["N", 0.3333, 1.0, 0.2423], ["N", 0.1667, 0.1667, 0.2423], ["N", 0.3333, 0.5, 0.2423], ["N", 0.5, 0.8333, 0.2423], ["N", 0.5, 0.3333, 0.2423], ["N", 0.6667, 0.6667, 0.2423], ["N", 0.8333, 1.0, 0.2423], ["N", 0.6667, 0.1667, 0.2423], ["N", 0.8333, 0.5, 0.2423], ["N", 0.0, 0.8333, 0.2423], ["N", 1.0, 0.3333, 0.2423], ["H", 0.3333, 1.0, 0.2648], ["H", 0.1667, 0.1667, 0.2648], ["H", 0.3333, 0.5, 0.2648], ["H", 0.5, 0.8333, 0.2648], ["H", 0.6667, 0.6667, 0.2648], ["H", 0.6667, 0.1667, 0.2648], ["H", 0.8333, 0.5, 0.2648], ["H", 0.0, 0.8333, 0.2648], ["H", 1.0, 0.3333, 0.2648], ["O", 0.9429, 0.1147, 0.8951], ["Hf", 0.3498, 0.9931, 0.9329], ["Dy", 0.6102, 0.7707, 0.7461], ["O", 0.806, 0.7086, 0.8357], ["Dy", 0.9242, 0.7493, 0.7538], ["O", 0.4837, 0.1737, 0.9108], ["O", 0.841, 0.1591, 0.957], ["O", 0.1399, 0.8351, 0.7802], ["O", 0.1643, 0.8541, 0.6582], ["O", 0.1186, 0.8564, 0.7188], ["O", 0.2858, 0.2209, 0.8553], ["O", 0.5707, 0.3355, 0.826], ["O", 0.1221, 0.5583, 0.7356], ["O", 0.8784, 0.5422, 0.7753], ["O", 0.3261, 0.1634, 0.6572], ["Hf", 0.5985, 0.0514, 0.7334], ["O", 0.8657, 0.6842, 0.6563], ["O", 0.1767, 0.3294, 0.7153], ["Dy", 0.0407, 0.2969, 0.9297], ["O", 0.4295, 0.4967, 0.8304], ["O", 0.8125, 0.1628, 0.657], ["O", 0.1845, 0.5079, 0.8072], ["O", 0.1786, 0.2626, 0.7974], ["Dy", 0.3762, 0.3083, 0.9361], ["Dy", 0.7667, 0.3322, 0.6776], ["O", 0.5262, 0.6616, 0.707], ["O", 0.8344, 0.7665, 0.711], ["Hf", 0.0231, 0.2957, 0.8127], ["Dy", 0.6783, 0.1798, 0.9344], ["Dy", 0.6137, 0.6328, 0.864], ["O", 0.9821, 0.3171, 0.7705], ["O", 0.3211, 0.6517, 0.9617], ["Dy", 0.079, 0.5323, 0.8644], ["O", 0.6501, 0.8166, 0.9596], ["O", 0.0735, 0.3305, 0.8574], ["Hf", 0.1837, 0.6553, 0.9339], ["O", 0.0354, 0.6712, 0.9036], ["Dy", 0.7977, 0.4989, 0.819], ["O", 0.8509, 0.669, 0.9578], ["Dy", 0.2747, 0.7775, 0.7549], ["O", 0.5041, 0.4949, 0.9613], ["Dy", 0.8184, 0.1833, 0.8661], ["O", 0.3154, 0.6444, 0.8577], ["O", 0.9201, 0.8706, 0.8989], ["Hf", 0.3753, 0.3036, 0.812], ["Dy", 0.8279, 0.8928, 0.8081], ["O", 0.0104, 0.5049, 0.9567], ["Dy", 0.3424, 0.0014, 0.6877], ["O", 0.7311, 0.7238, 0.7749], ["Dy", 0.2162, 0.4283, 0.7589], ["O", 0.1879, 0.8256, 0.9591], ["O", 0.7089, 0.9773, 0.7118], ["Dy", 0.5426, 0.067, 0.7986], ["O", 0.2013, 0.2571, 0.9064], ["O", 0.6557, 0.4102, 0.6517], ["O", 0.3114, 0.1173, 0.9618], ["O", 0.8764, 0.101, 0.8253], ["Dy", 0.7826, 0.9468, 0.9239], ["O", 0.1922, 0.0014, 0.9081], ["O", 0.7688, 0.5671, 0.8828], ["O", 0.3291, 0.0882, 0.8093], ["Hf", 0.9988, 0.8377, 0.682], ["Dy", 0.4858, 0.6468, 0.9352], ["O", 0.395, 0.649, 0.7684], ["Dy", 0.9118, 0.1219, 0.6913], ["O", 0.6155, 0.9541, 0.7707], ["O", 0.6014, 0.0915, 0.8456], ["O", 0.4782, 0.9739, 0.6562], ["O", 0.6532, 0.7663, 0.6536], ["Dy", 0.5129, 0.8111, 0.6781], ["O", 0.9955, 0.0027, 0.6628], ["Hf", 0.8929, 0.4071, 0.7466], ["O", 0.4029, 0.3169, 0.7686], ["Dy", 0.8261, 0.5083, 0.9264], ["O", 0.6076, 0.7729, 0.8968], ["O", 0.6787, 0.3516, 0.958], ["O", 0.1683, 0.3276, 0.6589], ["O", 0.2023, 0.331, 0.9607], ["Hf", 0.3865, 0.6614, 0.8146], ["Dy", 0.543, 0.3089, 0.7348], ["Hf", 0.1017, 0.0794, 0.8817], ["O", 0.5687, 0.1698, 0.7031], ["O", 0.349, 0.8245, 0.9134], ["Dy", 0.0217, 0.8614, 0.9408], ["O", 0.4213, 0.8713, 0.7166], ["Dy", 0.2886, 0.4215, 0.8723], ["O", 0.9805, 0.4773, 0.6574], ["Hf", 0.2945, 0.2802, 0.6877], ["O", 0.3124, 0.645, 0.6589], ["O", 0.0644, 0.9371, 0.8467], ["Hf", 0.9448, 0.7442, 0.8702], ["Hf", 0.2032, 0.8807, 0.8239], ["O", 0.9109, 0.3082, 0.7092], ["O", 0.043, 0.6835, 0.8397], ["O", 0.2897, 0.1434, 0.7166], ["Dy", 0.6647, 0.602, 0.6827], ["O", 0.8914, 0.3779, 0.8338], ["O", 0.9685, 0.0002, 0.9589], ["Dy", 0.4904, 0.8716, 0.8719], ["O", 0.4845, 0.4062, 0.6992], ["O", 0.5033, 0.0157, 0.9602], ["Dy", 0.2133, 0.0589, 0.762], ["O", 0.8586, 0.3389, 0.9039], ["O", 0.6648, 0.0366, 0.8999], ["Dy", 0.1387, 0.4882, 0.6868], ["O", 0.3563, 0.8322, 0.8062], ["O", 0.418, 0.0395, 0.756], ["O", 0.1834, 0.509, 0.9075], ["O", 0.6921, 0.2383, 0.7595], ["O", 0.4697, 0.4863, 0.9003], ["O", 0.5846, 0.7892, 0.8336], ["Dy", 0.4575, 0.1628, 0.8626], ["O", 0.7682, 0.4564, 0.7179], ["O", 0.3281, 0.9381, 0.8593], ["O", 0.9878, 0.9594, 0.7725]]}, "structure_after_r2scan": {"lattice_angstrom": [[9.567, 5.524, 0.0], [-9.567, 5.524, 0.0], [0.0, 0.0, 45.509]], "sites_fractional": [["Ga", 0.9977, 0.4982, 0.6174], ["Ga", 0.1671, 0.8351, 0.6178], ["Ga", 0.9981, 0.001, 0.6194], ["Ga", 0.1638, 0.3307, 0.6179], ["Ga", 0.3293, 0.6653, 0.6188], ["Ga", 0.3286, 0.1624, 0.6169], ["Ga", 0.5006, 0.499, 0.609], ["Ga", 0.6668, 0.8241, 0.616], ["Ga", 0.4984, 0.9991, 0.6171], ["Ga", 0.6612, 0.3447, 0.6149], ["Ga", 0.8384, 0.6647, 0.6166], ["Ga", 0.829, 0.1665, 0.6172], ["N", 0.1651, 0.6669, 0.6035], ["N", 0.3323, 0.9994, 0.6023], ["N", 0.1623, 0.1645, 0.6034], ["N", 0.3315, 0.4995, 0.6032], ["N", 0.4997, 0.8296, 0.6033], ["N", 0.4896, 0.3279, 0.6004], ["N", 0.671, 0.6614, 0.6007], ["N", 0.8312, 0.9982, 0.6039], ["N", 0.6635, 0.172, 0.6035], ["N", 0.8366, 0.5014, 0.6011], ["N", 0.0009, 0.8376, 0.6031], ["N", 0.9994, 0.3316, 0.6029], ["Ga", 0.1662, 0.667, 0.5604], ["Ga", 0.3331, 0.9996, 0.5598], ["Ga", 0.1656, 0.166, 0.5603], ["Ga", 0.331, 0.5001, 0.5593], ["Ga", 0.4995, 0.8327, 0.5602], ["Ga", 0.4985, 0.3308, 0.558], ["Ga", 0.6692, 0.6676, 0.5582], ["Ga", 0.8341, 0.0003, 0.5603], ["Ga", 0.6662, 0.1671, 0.5602], ["Ga", 0.8347, 0.5008, 0.5591], ["Ga", 0.0008, 0.8349, 0.5602], ["Ga", 0.9998, 0.3333, 0.5601], ["N", 0.0, 0.5, 0.5454], ["N", 0.1667, 0.8333, 0.5454], ["N", 0.0, 0.0, 0.5454], ["N", 0.1667, 0.3333, 0.5454], ["N", 0.3333, 0.6667, 0.5454], ["N", 0.3333, 0.1667, 0.5454], ["N", 0.5, 0.5, 0.5454], ["N", 0.6667, 0.8333, 0.5454], ["N", 0.5, 0.0, 0.5454], ["N", 0.6667, 0.3333, 0.5454], ["N", 0.8333, 0.6667, 0.5454], ["N", 0.8333, 0.1667, 0.5454], ["Ga", 0.0, 0.5, 0.5024], ["Ga", 0.1667, 0.8333, 0.5024], ["Ga", 0.0, 0.0, 0.5024], ["Ga", 0.1667, 0.3333, 0.5024], ["Ga", 0.3333, 0.6667, 0.5024], ["Ga", 0.3333, 0.1667, 0.5024], ["Ga", 0.5, 0.5, 0.5024], ["Ga", 0.6667, 0.8333, 0.5024], ["Ga", 0.5, 0.0, 0.5024], ["Ga", 0.6667, 0.3333, 0.5024], ["Ga", 0.8333, 0.6667, 0.5024], ["Ga", 0.8333, 0.1667, 0.5024], ["N", 0.1667, 0.6667, 0.4883], ["N", 0.3333, 1.0, 0.4883], ["N", 0.1667, 0.1667, 0.4883], ["N", 0.3333, 0.5, 0.4883], ["N", 0.5, 0.8333, 0.4883], ["N", 0.5, 0.3333, 0.4883], ["N", 0.6667, 0.6667, 0.4883], ["N", 0.8333, 1.0, 0.4883], ["N", 0.6667, 0.1667, 0.4883], ["N", 0.8333, 0.5, 0.4883], ["N", 0.0, 0.8333, 0.4883], ["N", 1.0, 0.3333, 0.4883], ["Ga", 0.1667, 0.6667, 0.4453], ["Ga", 0.3333, 1.0, 0.4453], ["Ga", 0.1667, 0.1667, 0.4453], ["Ga", 0.3333, 0.5, 0.4453], ["Ga", 0.5, 0.8333, 0.4453], ["Ga", 0.5, 0.3333, 0.4453], ["Ga", 0.6667, 0.6667, 0.4453], ["Ga", 0.8333, 1.0, 0.4453], ["Ga", 0.6667, 0.1667, 0.4453], ["Ga", 0.8333, 0.5, 0.4453], ["Ga", 0.0, 0.8333, 0.4453], ["Ga", 1.0, 0.3333, 0.4453], ["N", 0.0, 0.5, 0.4313], ["N", 0.1667, 0.8333, 0.4313], ["N", 0.0, 0.0, 0.4313], ["N", 0.1667, 0.3333, 0.4313], ["N", 0.3333, 0.6667, 0.4313], ["N", 0.3333, 0.1667, 0.4313], ["N", 0.5, 0.5, 0.4313], ["N", 0.6667, 0.8333, 0.4313], ["N", 0.5, 0.0, 0.4313], ["N", 0.6667, 0.3333, 0.4313], ["N", 0.8333, 0.6667, 0.4313], ["N", 0.8333, 0.1667, 0.4313], ["Ga", 0.0, 0.5, 0.3883], ["Ga", 0.1667, 0.8333, 0.3883], ["Ga", 0.0, 0.0, 0.3883], ["Ga", 0.1667, 0.3333, 0.3883], ["Ga", 0.3333, 0.6667, 0.3883], ["Ga", 0.3333, 0.1667, 0.3883], ["Ga", 0.5, 0.5, 0.3883], ["Ga", 0.6667, 0.8333, 0.3883], ["Ga", 0.5, 0.0, 0.3883], ["Ga", 0.6667, 0.3333, 0.3883], ["Ga", 0.8333, 0.6667, 0.3883], ["Ga", 0.8333, 0.1667, 0.3883], ["N", 0.1667, 0.6667, 0.3742], ["N", 0.3333, 1.0, 0.3742], ["N", 0.1667, 0.1667, 0.3742], ["N", 0.3333, 0.5, 0.3742], ["N", 0.5, 0.8333, 0.3742], ["N", 0.5, 0.3333, 0.3742], ["N", 0.6667, 0.6667, 0.3742], ["N", 0.8333, 1.0, 0.3742], ["N", 0.6667, 0.1667, 0.3742], ["N", 0.8333, 0.5, 0.3742], ["N", 0.0, 0.8333, 0.3742], ["N", 1.0, 0.3333, 0.3742], ["H", 0.3333, 1.0, 0.3518], ["H", 0.1667, 0.1667, 0.3518], ["H", 0.3333, 0.5, 0.3518], ["H", 0.5, 0.8333, 0.3518], ["H", 0.6667, 0.6667, 0.3518], ["H", 0.6667, 0.1667, 0.3518], ["H", 0.8333, 0.5, 0.3518], ["H", 0.0, 0.8333, 0.3518], ["H", 1.0, 0.3333, 0.3518], ["Ga", 0.0004, 0.4997, 0.9983], ["Ga", 0.1716, 0.8332, 0.0015], ["Ga", 0.9968, 0.0066, 0.9994], ["Ga", 0.175, 0.3362, 0.9998], ["Ga", 0.3338, 0.6659, 0.0021], ["Ga", 0.3297, 0.1592, 0.0016], ["Ga", 0.5024, 0.5007, 0.0009], ["Ga", 0.6661, 0.832, 0.9995], ["Ga", 0.5029, 0.0017, 0.0007], ["Ga", 0.6681, 0.3378, 0.9989], ["Ga", 0.8344, 0.6671, 0.9986], ["Ga", 0.8363, 0.1661, 0.9984], ["N", 0.1648, 0.6644, 0.0144], ["N", 0.3356, 0.9971, 0.0154], ["N", 0.166, 0.1657, 0.0146], ["N", 0.3372, 0.502, 0.0154], ["N", 0.5009, 0.8345, 0.0143], ["N", 0.4986, 0.33, 0.0138], ["N", 0.6705, 0.6677, 0.0141], ["N", 0.8299, 0.9999, 0.0143], ["N", 0.6713, 0.1708, 0.013], ["N", 0.8362, 0.5022, 0.0135], ["N", 0.0034, 0.8378, 0.0123], ["N", 0.0032, 0.3342, 0.0125], ["Ga", 0.1658, 0.6658, 0.0572], ["Ga", 0.3339, 0.9996, 0.0577], ["Ga", 0.1662, 0.1665, 0.0571], ["Ga", 0.3337, 0.4998, 0.0575], ["Ga", 0.5006, 0.8338, 0.057], ["Ga", 0.5002, 0.333, 0.0568], ["Ga", 0.6675, 0.6671, 0.0568], ["Ga", 0.8326, 0.0002, 0.0569], ["Ga", 0.668, 0.1678, 0.0563], ["Ga", 0.834, 0.5005, 0.0564], ["Ga", 0.0001, 0.8341, 0.0562], ["Ga", 0.0003, 0.3335, 0.0561], ["N", 0.0, 0.5, 0.0711], ["N", 0.1667, 0.8333, 0.0711], ["N", 0.0, 0.0, 0.0711], ["N", 0.1667, 0.3333, 0.0711], ["N", 0.3333, 0.6667, 0.0711], ["N", 0.3333, 0.1667, 0.0711], ["N", 0.5, 0.5, 0.0711], ["N", 0.6667, 0.8333, 0.0711], ["N", 0.5, 0.0, 0.0711], ["N", 0.6667, 0.3333, 0.0711], ["N", 0.8333, 0.6667, 0.0711], ["N", 0.8333, 0.1667, 0.0711], ["Ga", 0.0, 0.5, 0.1141], ["Ga", 0.1667, 0.8333, 0.1141], ["Ga", 0.0, 0.0, 0.1141], ["Ga", 0.1667, 0.3333, 0.1141], ["Ga", 0.3333, 0.6667, 0.1141], ["Ga", 0.3333, 0.1667, 0.1141], ["Ga", 0.5, 0.5, 0.1141], ["Ga", 0.6667, 0.8333, 0.1141], ["Ga", 0.5, 0.0, 0.1141], ["Ga", 0.6667, 0.3333, 0.1141], ["Ga", 0.8333, 0.6667, 0.1141], ["Ga", 0.8333, 0.1667, 0.1141], ["N", 0.1667, 0.6667, 0.1282], ["N", 0.3333, 1.0, 0.1282], ["N", 0.1667, 0.1667, 0.1282], ["N", 0.3333, 0.5, 0.1282], ["N", 0.5, 0.8333, 0.1282], ["N", 0.5, 0.3333, 0.1282], ["N", 0.6667, 0.6667, 0.1282], ["N", 0.8333, 1.0, 0.1282], ["N", 0.6667, 0.1667, 0.1282], ["N", 0.8333, 0.5, 0.1282], ["N", 0.0, 0.8333, 0.1282], ["N", 1.0, 0.3333, 0.1282], ["Ga", 0.1667, 0.6667, 0.1712], ["Ga", 0.3333, 1.0, 0.1712], ["Ga", 0.1667, 0.1667, 0.1712], ["Ga", 0.3333, 0.5, 0.1712], ["Ga", 0.5, 0.8333, 0.1712], ["Ga", 0.5, 0.3333, 0.1712], ["Ga", 0.6667, 0.6667, 0.1712], ["Ga", 0.8333, 1.0, 0.1712], ["Ga", 0.6667, 0.1667, 0.1712], ["Ga", 0.8333, 0.5, 0.1712], ["Ga", 0.0, 0.8333, 0.1712], ["Ga", 1.0, 0.3333, 0.1712], ["N", 0.0, 0.5, 0.1853], ["N", 0.1667, 0.8333, 0.1853], ["N", 0.0, 0.0, 0.1853], ["N", 0.1667, 0.3333, 0.1853], ["N", 0.3333, 0.6667, 0.1853], ["N", 0.3333, 0.1667, 0.1853], ["N", 0.5, 0.5, 0.1853], ["N", 0.6667, 0.8333, 0.1853], ["N", 0.5, 0.0, 0.1853], ["N", 0.6667, 0.3333, 0.1853], ["N", 0.8333, 0.6667, 0.1853], ["N", 0.8333, 0.1667, 0.1853], ["Ga", 0.0, 0.5, 0.2283], ["Ga", 0.1667, 0.8333, 0.2283], ["Ga", 0.0, 0.0, 0.2283], ["Ga", 0.1667, 0.3333, 0.2283], ["Ga", 0.3333, 0.6667, 0.2283], ["Ga", 0.3333, 0.1667, 0.2283], ["Ga", 0.5, 0.5, 0.2283], ["Ga", 0.6667, 0.8333, 0.2283], ["Ga", 0.5, 0.0, 0.2283], ["Ga", 0.6667, 0.3333, 0.2283], ["Ga", 0.8333, 0.6667, 0.2283], ["Ga", 0.8333, 0.1667, 0.2283], ["N", 0.1667, 0.6667, 0.2423], ["N", 0.3333, 1.0, 0.2423], ["N", 0.1667, 0.1667, 0.2423], ["N", 0.3333, 0.5, 0.2423], ["N", 0.5, 0.8333, 0.2423], ["N", 0.5, 0.3333, 0.2423], ["N", 0.6667, 0.6667, 0.2423], ["N", 0.8333, 1.0, 0.2423], ["N", 0.6667, 0.1667, 0.2423], ["N", 0.8333, 0.5, 0.2423], ["N", 0.0, 0.8333, 0.2423], ["N", 1.0, 0.3333, 0.2423], ["H", 0.3333, 1.0, 0.2648], ["H", 0.1667, 0.1667, 0.2648], ["H", 0.3333, 0.5, 0.2648], ["H", 0.5, 0.8333, 0.2648], ["H", 0.6667, 0.6667, 0.2648], ["H", 0.6667, 0.1667, 0.2648], ["H", 0.8333, 0.5, 0.2648], ["H", 0.0, 0.8333, 0.2648], ["H", 1.0, 0.3333, 0.2648], ["O", 0.9412, 0.1213, 0.8949], ["Hf", 0.3501, 0.9996, 0.9325], ["Dy", 0.6141, 0.779, 0.7479], ["O", 0.8039, 0.7107, 0.8362], ["Dy", 0.9311, 0.76, 0.754], ["O", 0.485, 0.1791, 0.9106], ["O", 0.8401, 0.1628, 0.957], ["O", 0.1433, 0.8404, 0.7799], ["O", 0.1655, 0.856, 0.6581], ["O", 0.1252, 0.8666, 0.7186], ["O", 0.2826, 0.227, 0.8549], ["O", 0.5704, 0.3452, 0.8264], ["O", 0.1239, 0.5621, 0.7352], ["O", 0.8789, 0.55, 0.7744], ["O", 0.3263, 0.1651, 0.6572], ["Hf", 0.6004, 0.0566, 0.7334], ["O", 0.8674, 0.688, 0.6566], ["O", 0.168, 0.3227, 0.7153], ["Dy", 0.0388, 0.3036, 0.9291], ["O", 0.4278, 0.5037, 0.8303], ["O", 0.8154, 0.1662, 0.6573], ["O", 0.1816, 0.5183, 0.8079], ["O", 0.1804, 0.2777, 0.7978], ["Dy", 0.3712, 0.3125, 0.9356], ["Dy", 0.7648, 0.3332, 0.6773], ["O", 0.5336, 0.6682, 0.7086], ["O", 0.8405, 0.774, 0.7113], ["Hf", 0.021, 0.3056, 0.8127], ["Dy", 0.6784, 0.185, 0.9344], ["Dy", 0.6113, 0.6379, 0.8639], ["O", 0.9811, 0.3257, 0.7703], ["O", 0.3204, 0.6573, 0.9617], ["Dy", 0.0792, 0.5405, 0.8643], ["O", 0.6485, 0.8195, 0.9595], ["O", 0.0696, 0.3369, 0.8576], ["Hf", 0.1838, 0.6615, 0.9338], ["O", 0.0358, 0.6786, 0.9038], ["Dy", 0.7967, 0.5072, 0.8182], ["O", 0.855, 0.675, 0.9582], ["Dy", 0.2783, 0.7815, 0.7551], ["O", 0.5016, 0.4993, 0.9609], ["Dy", 0.8171, 0.1909, 0.8659], ["O", 0.3135, 0.6499, 0.8581], ["O", 0.922, 0.8791, 0.8989], ["Hf", 0.3746, 0.3103, 0.812], ["Dy", 0.8468, 0.9048, 0.8097], ["O", 0.0114, 0.5089, 0.9567], ["Dy", 0.3432, 0.0027, 0.6878], ["O", 0.7416, 0.7373, 0.776], ["Dy", 0.2135, 0.4321, 0.7588], ["O", 0.1877, 0.831, 0.9591], ["O", 0.7117, 0.9818, 0.7125], ["Dy", 0.5422, 0.0736, 0.7985], ["O", 0.1982, 0.2638, 0.906], ["O", 0.6549, 0.4141, 0.6514], ["O", 0.3104, 0.1223, 0.9616], ["O", 0.8766, 0.1091, 0.8253], ["Dy", 0.7818, 0.9517, 0.9236], ["O", 0.1937, 0.0114, 0.9076], ["O", 0.7688, 0.5772, 0.8841], ["O", 0.3298, 0.0945, 0.8097], ["Hf", 0.0013, 0.8422, 0.6819], ["Dy", 0.4834, 0.6518, 0.9347], ["O", 0.3954, 0.6538, 0.7689], ["Dy", 0.9143, 0.1267, 0.6921], ["O", 0.6124, 0.9592, 0.7707], ["O", 0.5986, 0.0981, 0.8459], ["O", 0.4801, 0.9745, 0.6565], ["O", 0.6508, 0.7634, 0.654], ["Dy", 0.5136, 0.8113, 0.679], ["O", 0.9974, 0.0065, 0.6628], ["Hf", 0.8908, 0.4129, 0.7461], ["O", 0.4011, 0.3172, 0.7685], ["Dy", 0.8272, 0.5137, 0.9266], ["O", 0.6084, 0.7788, 0.8969], ["O", 0.6816, 0.3576, 0.9584], ["O", 0.1695, 0.3316, 0.6587], ["O", 0.2004, 0.3349, 0.9604], ["Hf", 0.3859, 0.6682, 0.8151], ["Dy", 0.5383, 0.309, 0.7338], ["Hf", 0.0997, 0.0866, 0.8813], ["O", 0.5694, 0.1717, 0.7025], ["O", 0.3496, 0.8305, 0.9134], ["Dy", 0.0226, 0.8678, 0.9404], ["O", 0.4234, 0.8761, 0.7168], ["Dy", 0.2862, 0.4283, 0.8718], ["O", 0.9804, 0.4789, 0.6574], ["Hf", 0.2919, 0.2805, 0.6876], ["O", 0.3142, 0.6467, 0.6593], ["O", 0.0575, 0.9435, 0.8455], ["Hf", 0.9433, 0.7497, 0.8704], ["Hf", 0.2031, 0.8867, 0.8238], ["O", 0.909, 0.3121, 0.7092], ["O", 0.0426, 0.6915, 0.8397], ["O", 0.2988, 0.1501, 0.7166], ["Dy", 0.6689, 0.6052, 0.6841], ["O", 0.8893, 0.3868, 0.8339], ["O", 0.9682, 0.0044, 0.9592], ["Dy", 0.491, 0.8792, 0.8717], ["O", 0.4804, 0.4101, 0.6985], ["O", 0.5025, 0.0219, 0.9603], ["Dy", 0.222, 0.0656, 0.7617], ["O", 0.8589, 0.3447, 0.9042], ["O", 0.6652, 0.0419, 0.9], ["Dy", 0.1377, 0.489, 0.6867], ["O", 0.358, 0.841, 0.8065], ["O", 0.4196, 0.0448, 0.7559], ["O", 0.183, 0.5153, 0.9074], ["O", 0.6916, 0.2452, 0.7592], ["O", 0.4668, 0.4912, 0.9], ["O", 0.5807, 0.7946, 0.8346], ["Dy", 0.4546, 0.1687, 0.8625], ["O", 0.7635, 0.4594, 0.7167], ["O", 0.3244, 0.9439, 0.8595], ["O", 0.998, 0.969, 0.7735]]}, "definitions": "The barrier for holes is the channel's valence edge less the insulator's, and that for electrons is the insulator's conduction edge less the channel's. By our own rule, the glass's valence edge passes over one filled level for every 20 anions, which in oxides usually puts it 0.2 to 0.7 eV under the highest, and with nitrogen can put it further. Its conduction edge passes over up to as many empty levels that are spread over fewer than ten atoms.", "run_times": ["r²SCAN and HSE06 on the channel's crystal in our DFT code (4 atoms): 11 s on 16 vCPUs (Intel Xeon).", "melt, quench and vibrations of the glass with PET-MAD, 6 runs (98 atoms): 1,525 to 2,389 s each on 4 vCPUs (AMD EPYC).", "r²SCAN relaxation of the glass in our DFT code, 6 runs (98 atoms): 122 to 829 s each on 16 vCPUs (AMD EPYC).", "levels of the glass in our DFT code, once with HSE06 and twice with dielectric-dependent PBE0, 6 runs (98 atoms): 315 to 816 s each on 16 vCPUs (AMD EPYC, Intel Xeon).", "melt and quench of the insulator on the channel with PET-MAD, 10 runs (283 atoms): 979 to 1,652 s each on 16 vCPUs (AMD EPYC, Intel Xeon).", "r²SCAN relaxation of the stack in our DFT code, 10 runs (373 atoms): 483 to 778 s each on 16 vCPUs (Intel Xeon)."]}